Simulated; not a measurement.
{"material": "amorphous SiO₂/largely crystalline HfO₂ with an oxide layer of 50% Al and 50% Be, at 3.6×10¹⁴ cations/cm²", "family": "thinner and thicker dipole layers between amorphous silica and largely crystalline hafnia", "design": {"dopant": "Be", "codopant": "Al", "share": 50, "cations": 4}, "added_cations_1e14_per_cm2": {"Al": 1.81, "Be": 1.81}, "method": "Learned potentials made this structure. NEP89 quenched the two films, and PET-MAD relaxed them, and then, with every mass set to 25 u, melted the middle of the stack at 5000 K, held it at 3200 K for 4.5 ps, cooled it to 1400 K in 9 ps and then to 100 K, and relaxed it. r²SCAN at 500 eV (PAW, Γ point, dipole correction) then relaxed it for up to 12 steps, towards 0.12 eV/Å. Atoms tagged 0 stayed where the potentials put them, and those tagged 2 moved as one body. The undoped stacks' and crystalline oxides' values were calculated beforehand in the DFT code, with the same PAW files. A threshold shift is the vacuum step of a blank, which is the same stack with a layer of HfO₂, less this stack's. The blank's layer has as many cations as this one. What HSE06 adds to the blank is taken from a blank with eight. No cell was tested for whether bonds still join the silica to the hafnia.", "check_against_measurements": "At this dose the method failed its check. With La, Al and Y, mean shifts from the blank were 0.165 V off, where predicting no shift gives 0.166, though the three came out in the measured order. From the stack with no layer, which wasn't the check's zero, they were 0.05 V off. The measured values were interpolated or scaled from other doses, and the other elements and quantities are unchecked at this one. Measured with Al alone, in other stacks: +40 mV for each 10¹⁴/cm² (Suarez-Segovia et al., IEEE Electron Device Letters), and +0.12 V for 0.56 nm of its oxide (Zheng et al., IEEE Transactions on Electron Devices, 2022). No measured shift was compared for Be.", "limits": "There is no silicon channel, gate metal or fixed charge, and the layer was put at the interface by hand. The potentials have no explicit long-range electrostatics. PET-MAD's energies favour large dipoles more than r²SCAN's do, so it probably exaggerates differences between layers. The slab's free faces can set its gap. The melt's height is fixed by an assumed volume for each oxide, which the added thickness mostly repeats.", "note": "This is one small glass. Its step scatters from glass to glass by 0.6 to 1.2 V, depending on the layer, so only the mean of many is a prediction. A state's shares are as the DFT code divides it among the atoms, and another division would give other shares.", "zero_of_the_shifts": "The blank only adds HfO₂ to HfO₂, which should shift nothing, yet its vacuum step lies 0.21 ± 0.05 V from that of the stack with no layer, for an unknown cause. So the zero of these shifts is unsure by about that much, and those from the blank were mostly more negative than the measured ones.", "threshold_shift_of_all_cells_V": {"mean": 0.135, "standard_error": 0.071, "cells": 126, "mean_from_the_stack_with_no_layer": 0.341}, "r2SCAN": {"vacuum_step_hafnia_less_silica_eV": -0.678, "slab_gap_eV": 3.905, "highest_filled_state_shares": {"O": 0.96, "Si": 0.0, "Hf": 0.04, "Be": 0.0, "Al": 0.0}, "lowest_empty_state_shares": {"O": 0.47, "Si": 0.02, "Hf": 0.51, "Be": 0.01, "Al": 0.0}, "threshold_shift_V": -0.769, "largest_force_left_eV_per_angstrom": 0.093, "dopants": {"Al": {"effective_coordination_number": 3.94, "oxygen_bond_angstrom": 1.764, "share_of_its_oxygens_on_Si": 0.88, "share_of_its_oxygens_on_Hf": 0.25}, "Be": {"effective_coordination_number": 2.96, "oxygen_bond_angstrom": 1.585, "share_of_its_oxygens_on_Si": 0.6, "share_of_its_oxygens_on_Hf": 0.4}}, "Si_O_Si_bridges": 42, "oxygens_on_one_Si": 13, "O_O_bonds": 0}, "structure_from_the_learned_potentials": {"cell_angstrom": [10.5, 10.5, 27.0], "elements": "O Si O O O O Si O O O Si O O Si O O Si Si Si O O Si O O O Si Si O Si O O O Si O O Si Si O O Si O Si O Si O O O O Si Si O O Si O O Si O O Si O O O O O O O Si O O O Si O O O Hf O O O O O Hf O O Hf O O Hf O O O Hf O O O Hf O O O Hf O Hf O O O O O O O O O O O Hf O O Hf Hf Hf O O Hf O O Hf Hf Hf Hf Hf Hf Hf O O O Hf Hf Hf O O O O O O Hf O O Be Be O O O Al Al O", "tags": "010010001011001101110100101100110100100110001000000100100001011101101111112212221112112212212112212111222112122222112122222121222111111121111212111111111", "positions_angstrom": [[7.891, 5.193, 6.237], [9.228, 1.929, 10.457], [6.822, 0.282, 7.967], [1.609, 0.13, 7.918], [1.932, 1.439, 10.19], [0.536, 1.276, 5.796], [8.693, 3.921, 6.902], [8.406, 7.182, 7.939], [3.626, 8.94, 12.165], [0.491, 7.145, 7.831], [8.533, 4.954, 9.888], [7.77, 1.852, 9.773], [2.058, 3.404, 5.288], [9.74, 7.282, 8.877], [9.641, 6.138, 10.01], [7.321, 9.018, 9.625], [4.563, 2.6, 8.176], [2.523, 8.08, 11.416], [1.845, 5.208, 11.361], [7.117, 5.576, 10.305], [5.439, 8.671, 7.671], [8.631, 9.224, 10.488], [3.94, 5.146, 5.149], [1.858, 6.798, 5.558], [2.102, 5.445, 9.726], [4.308, 0.776, 5.847], [5.855, 6.24, 11.146], [1.127, 8.857, 11.716], [6.03, 9.64, 8.821], [7.02, 7.79, 5.764], [4.054, 0.58, 14.442], [3.706, 1.509, 12.04], [7.302, 1.797, 8.233], [9.863, 8.705, 9.579], [4.41, 7.724, 5.403], [0.564, 7.515, 6.235], [5.703, 0.553, 14.348], [9.622, 7.086, 5.607], [4.414, 2.258, 5.099], [3.073, 2.405, 10.86], [9.195, 0.222, 10.864], [1.221, 1.483, 8.72], [6.127, 2.892, 8.274], [3.434, 6.524, 5.885], [5.856, 5.632, 12.634], [3.928, 3.719, 7.222], [5.436, 10.142, 5.49], [4.317, 1.161, 7.439], [8.194, 6.815, 6.358], [3.628, 3.622, 5.633], [8.135, 2.38, 6.949], [2.47, 6.55, 12.031], [0.884, 2.815, 6.217], [3.536, 6.479, 7.495], [10.196, 1.781, 9.163], [1.424, 10.497, 6.296], [8.848, 4.271, 8.462], [2.868, 0.084, 5.559], [5.616, 8.594, 6.054], [8.943, 3.705, 10.879], [0.703, 9.109, 5.977], [6.088, 7.854, 11.547], [2.536, 3.745, 11.555], [5.075, 10.094, 10.014], [10.112, 3.799, 6.128], [4.06, 2.748, 9.675], [3.284, 6.476, 9.156], [1.507, 2.741, 7.733], [4.648, 6.115, 10.039], [6.082, 10.237, 12.979], [3.112, 1.517, 13.554], [2.801, 7.913, 9.789], [6.631, 5.806, 18.208], [6.72, 0.282, 18.223], [10.161, 0.476, 20.372], [8.413, 9.86, 20.085], [10.028, 0.643, 18.272], [6.661, 9.538, 21.897], [8.412, 7.136, 19.893], [8.408, 1.886, 19.886], [8.969, 8.627, 14.836], [1.532, 1.737, 16.416], [7.074, 3.117, 17.251], [4.91, 8.39, 21.474], [0.086, 10.07, 15.931], [8.693, 4.214, 13.754], [1.41, 8.392, 21.478], [1.409, 4.613, 20.088], [7.362, 7.542, 13.997], [4.91, 9.861, 20.082], [8.41, 3.137, 21.472], [1.34, 5.366, 16.101], [8.411, 4.611, 20.085], [10.226, 7.241, 14.513], [8.391, 6.562, 17.692], [3.161, 1.845, 21.841], [3.165, 7.096, 21.85], [6.167, 5.378, 15.323], [6.66, 5.725, 20.376], [8.818, 1.97, 15.864], [7.28, 3.583, 15.341], [9.527, 10.404, 13.758], [4.908, 4.612, 20.086], [6.657, 7.097, 21.845], [6.659, 1.845, 21.839], [3.242, 5.959, 18.244], [0.455, 5.003, 12.222], [4.906, 7.137, 19.89], [3.341, 0.072, 17.986], [4.908, 1.886, 19.885], [10.157, 1.844, 21.844], [1.41, 9.862, 20.085], [3.16, 0.476, 20.37], [1.407, 7.139, 19.895], [8.598, 8.562, 11.949], [0.004, 1.354, 15.038], [8.412, 8.389, 21.476], [4.988, 5.861, 17.082], [3.159, 9.538, 21.898], [1.407, 1.889, 19.888], [4.909, 3.137, 21.471], [10.162, 9.536, 21.901], [10.158, 7.094, 21.854], [1.507, 6.684, 17.754], [10.16, 5.727, 20.379], [1.29, 10.445, 17.532], [1.408, 3.139, 21.474], [6.662, 0.474, 20.37], [3.159, 5.727, 20.378], [8.159, 1.578, 17.789], [10.194, 6.003, 18.288], [4.0, 4.201, 16.546], [1.565, 0.912, 13.513], [10.175, 5.283, 14.841], [5.096, 9.752, 17.423], [2.335, 3.542, 15.837], [6.659, 4.285, 21.899], [0.483, 3.379, 14.571], [6.33, 2.069, 14.448], [3.125, 2.99, 14.162], [4.896, 7.868, 16.936], [10.159, 4.284, 21.901], [0.25, 10.482, 12.24], [3.158, 4.285, 21.901], [8.411, 8.202, 16.676], [6.407, 6.201, 13.977], [7.297, 8.058, 12.549], [6.026, 10.25, 15.727], [1.584, 8.507, 17.292], [10.129, 2.049, 11.929], [5.172, 9.464, 11.656], [9.808, 3.718, 12.469], [8.77, 5.188, 16.204]]}, "structure_after_r2SCAN": {"cell_angstrom": [10.5, 10.5, 27.0], "elements": "O Si O O O O Si O O O Si O O Si O O Si Si Si O O Si O O O Si Si O Si O O O Si O O Si Si O O Si O Si O Si O O O O Si Si O O Si O O Si O O Si O O O O O O O Si O O O Si O O O Hf O O O O O Hf O O Hf O O Hf O O O Hf O O O Hf O O O Hf O Hf O O O O O O O O O O O Hf O O Hf Hf Hf O O Hf O O Hf Hf Hf Hf Hf Hf Hf O O O Hf Hf Hf O O O O O O Hf O O Be Be O O O Al Al O", "tags": "010010001011001101110100101100110100100110001000000100100001011101101111112212221112112212212112212111222112122222112122222121222111111121111212111111111", "positions_angstrom": [[7.891, 5.193, 6.237], [9.243, 1.848, 10.445], [6.822, 0.282, 7.967], [1.609, 0.13, 7.918], [1.94, 1.431, 10.179], [0.536, 1.276, 5.796], [8.693, 3.921, 6.902], [8.406, 7.182, 7.939], [3.662, 8.856, 12.17], [0.491, 7.145, 7.831], [8.618, 4.909, 9.913], [7.778, 1.867, 9.768], [2.058, 3.404, 5.288], [9.74, 7.282, 8.877], [9.698, 6.124, 10.003], [7.291, 8.968, 9.613], [4.563, 2.6, 8.176], [2.59, 7.966, 11.414], [1.949, 5.102, 11.377], [7.195, 5.489, 10.325], [5.439, 8.671, 7.671], [8.588, 9.168, 10.485], [3.94, 5.146, 5.149], [1.858, 6.798, 5.558], [2.174, 5.345, 9.739], [4.308, 0.776, 5.847], [5.914, 6.114, 11.152], [1.16, 8.693, 11.634], [6.03, 9.64, 8.821], [7.02, 7.79, 5.764], [4.215, 0.308, 14.311], [3.831, 1.345, 11.93], [7.302, 1.797, 8.233], [9.836, 8.719, 9.556], [4.41, 7.724, 5.403], [0.564, 7.515, 6.235], [5.865, 0.272, 14.301], [9.622, 7.086, 5.607], [4.414, 2.258, 5.099], [3.134, 2.319, 10.86], [9.104, 0.17, 10.891], [1.221, 1.483, 8.72], [6.127, 2.892, 8.274], [3.434, 6.524, 5.885], [5.936, 5.48, 12.628], [3.928, 3.719, 7.222], [5.436, 10.142, 5.49], [4.317, 1.161, 7.439], [8.194, 6.815, 6.358], [3.628, 3.622, 5.633], [8.135, 2.38, 6.949], [2.572, 6.444, 12.041], [0.884, 2.815, 6.217], [3.536, 6.479, 7.495], [10.181, 1.672, 9.129], [1.424, 10.497, 6.296], [8.848, 4.271, 8.462], [2.868, 0.084, 5.559], [5.616, 8.594, 6.054], [9.076, 3.636, 10.859], [0.703, 9.109, 5.977], [6.11, 7.723, 11.544], [2.648, 3.65, 11.602], [5.073, 10.05, 10.023], [10.112, 3.799, 6.128], [4.072, 2.732, 9.666], [3.353, 6.38, 9.157], [1.507, 2.741, 7.733], [4.724, 5.986, 10.012], [6.256, 9.954, 12.926], [3.262, 1.256, 13.447], [2.901, 7.815, 9.798], [6.946, 5.381, 18.151], [7.025, -0.167, 18.148], [10.456, -0.033, 20.306], [8.709, 9.35, 20.019], [10.298, 0.198, 18.203], [6.957, 9.028, 21.83], [8.707, 6.627, 19.827], [8.704, 1.377, 19.819], [9.194, 8.329, 14.805], [1.806, 1.401, 16.353], [7.316, 2.723, 17.235], [5.206, 7.881, 21.408], [0.376, 9.728, 15.823], [8.87, 3.935, 13.756], [1.705, 7.883, 21.411], [1.705, 4.104, 20.021], [7.513, 7.336, 13.975], [5.205, 9.351, 20.016], [8.705, 2.628, 21.405], [1.611, 5.044, 16.025], [8.706, 4.102, 20.019], [10.409, 6.931, 14.448], [8.685, 6.19, 17.655], [3.457, 1.336, 21.775], [3.46, 6.587, 21.784], [6.439, 5.076, 15.289], [6.956, 5.216, 20.31], [9.069, 1.628, 15.831], [7.517, 3.256, 15.339], [9.696, 10.157, 13.727], [5.204, 4.103, 20.02], [6.952, 6.588, 21.778], [6.955, 1.336, 21.773], [3.506, 5.508, 18.184], [0.568, 4.87, 12.245], [5.202, 6.628, 19.824], [3.601, -0.355, 17.952], [5.204, 1.377, 19.819], [10.452, 1.334, 21.778], [1.705, 9.352, 20.018], [3.455, -0.033, 20.304], [1.702, 6.63, 19.829], [8.611, 8.445, 11.906], [0.258, 1.062, 14.998], [8.707, 7.88, 21.41], [5.277, 5.47, 17.074], [3.454, 9.029, 21.831], [1.702, 1.379, 19.821], [5.204, 2.628, 21.405], [10.457, 9.027, 21.834], [10.453, 6.585, 21.787], [1.788, 6.295, 17.717], [10.455, 5.218, 20.313], [1.553, 10.065, 17.437], [1.704, 2.63, 21.407], [6.958, -0.035, 20.303], [3.454, 5.218, 20.312], [8.42, 1.184, 17.742], [10.485, 5.572, 18.226], [4.302, 3.8, 16.47], [1.707, 0.672, 13.367], [10.422, 4.976, 14.813], [5.355, 9.364, 17.389], [2.604, 3.224, 15.802], [6.955, 3.776, 21.833], [0.689, 3.071, 14.514], [6.539, 1.756, 14.419], [3.31, 2.714, 14.089], [5.195, 7.473, 16.925], [10.455, 3.775, 21.835], [0.28, 10.32, 12.143], [3.454, 3.776, 21.835], [8.7, 7.847, 16.646], [6.599, 5.962, 13.96], [7.296, 8.025, 12.597], [6.15, 9.928, 15.658], [1.822, 8.115, 17.242], [10.226, 1.904, 11.862], [5.212, 9.322, 11.621], [9.957, 3.544, 12.437], [9.04, 4.811, 16.186]]}, "run_times": ["melt and quench of 2 cells with the learned potential PET-MAD, 64 runs (153 atoms): 2,022 to 5,559 s each on 4 vCPUs (AMD EPYC, Intel Xeon).", "r²SCAN relaxation, 128 runs (153 atoms): 87 to 717 s each on 16 vCPUs (AMD EPYC, Intel Xeon).", "HSE06 single point, 4 runs (153 atoms): 352 to 826 s each on 16 vCPUs (AMD EPYC, Intel Xeon)."]}